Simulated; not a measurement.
{"material": "CoSi on diamond(110)", "family": "contacts to diamond", "design": {"semiconductor": "diamond", "face": "(110)", "contact": "CoSi", "termination": null}, "name": "CoSi on diamond(110)", "semiconductor": "diamond", "semiconductor_face": "(110)", "contact": "CoSi", "contact_structure": "FeSi type", "contact_space_group": "P2_13", "spin": "none, so any magnetic order is left out", "terminating_element": null, "segregated_element": null, "method": "Periodic cells of alternating semiconductor and contact, each with two interfaces and its own orientation of the contact, which takes the strain. The learned potential PET-MAD chose each cell's endings and arrangement. Our DFT code then relaxed all but the semiconductor's middle in r²SCAN (PAW, 480 eV). A barrier joins r²SCAN's Fermi level to the bulk's HSE06 band edges through the electrostatic potential in that middle, with spin–orbit coupling in the valence edge. It and the interface energy are means of the cell's two interfaces. The interface energy is against the bulk semiconductor and the strained contact, whose strain energy is the learned potential's, at the chemical potentials given, which are in the middle of any range that is left free, and against the pure element for any added atoms. That with no reservoir has each cell at the potentials that favour it least, of those that the two crystals allow. A relaxation has settled once its forces are under 0.12 eV/Å and the next step promises under 0.03 eV, or once they are under 0.35 eV/Å and two steps have gained under 0.03 eV.", "check_against_measurements": {"summary": "This method failed its comparison with measurements on such contacts. Against published hole barriers of 38 contacts on bare or terminated diamond, it was 0.62 eV off (root mean square), and 0.31 eV too high on average. The difference between two contacts or terminations was 0.66 eV off, which ties with the 0.67 eV of predicting none. Compounds and interface energies are unchecked. That comparison came before terminated faces were made to keep their order, and a rerun of most of those cases was no better. The calculated gap is 5.30 eV, against a measured 5.47 (as quoted by Baumann and Nemanich, Journal of Applied Physics 83, 2072, 1998). So these values are this method's, and aren't known to be a real contact's.", "properties": {}}, "notes": ["with one cell, the barrier is that of the arrangement found, and another search could give a different one", "every interface is clean and at 0 K; the search lets the outer 3 to 4 Å of each crystal mix, which for a reactive metal can take up most or all of the contact, as that may be only 11 Å thick", "the search is short and can miss the lowest arrangement, and the barriers have no image lowering or band bending", "the k-mesh is shifted to leave out the zone's centre, so states at a band's very edge aren't sampled; a negative barrier means that the Fermi level lies in the band, and its size is rough", "VASP supplied the band edges' small steps from the k-mesh to the true extrema, and the spin–orbit shift"], "electron_barrier_eV": 4.26, "hole_barrier_eV": 1.04, "hse06_band_gap_eV": 5.3, "interface_energy_J_per_m2": 4.51, "interface_energy_with_no_reservoir_J_per_m2": 4.66, "values_are": "means over the cells", "cells_without_a_result": 0, "barrier_standard_error_eV": 0.37, "barrier_standard_error_is": "from the difference between a cell's two interfaces", "chemical_potentials_against_the_elements_eV": {"C": 0.0, "Co": -0.49, "Si": -0.49}, "cells": [{"contact_face": "(110)", "contact_strains_percent": [-0.5, -0.5], "area_angstrom2": 26.9, "formula": "C84Co14Si15", "electron_barrier_eV": 4.26, "hole_barrier_eV": 1.04, "interface_energy_J_per_m2": 4.51, "rough_electron_barriers_at_the_semiconductors_upper_and_lower_faces_from_the_field_in_its_middle_eV": [3.89, 4.62], "k_mesh": [6, 4, 1], "largest_force_eV_per_angstrom": 0.294, "relaxation_settled": true, "thickest_mixed_layer_angstrom": 0.0, "contact_atoms": 29, "contact_atoms_over_3.6_angstrom_from_the_semiconductors": 16, "structure_from_the_learned_potential": {"lattice_angstrom": [[2.518, 3.561, 0.0], [-5.035, 3.561, 0.0], [0.918, -1.878, 29.922]], "species": ["Si", "Co", "Si", "Co", "Co", "Co", "Si", "Si", "Si", "C", "C", "C", "C", "C", "C", "C", "C", "C", "C", "C", "C", "C", "C", "C", "C", "C", "C", "C", "C", "C", "C", "C", "C", "C", "C", "C", "C", "C", "C", "C", "C", "C", "C", "C", "C", "C", "C", "C", "C", "C", "C", "C", "C", "C", "C", "C", "C", "C", "C", "C", "C", "C", "C", "C", "C", "C", "C", "C", "C", "C", "C", "C", "C", "C", "C", "C", "C", "C", "C", "C", "C", "C", "C", "C", "C", "C", "C", "C", "C", "C", "C", "C", "C", "Co", "Co", "Si", "Si", "Si", "Co", "Si", "Co", "Co", "Co", "Si", "Si", "Si", "Si", "Co", "Co", "Co", "Co", "Si", "Si"], "cartesian_positions_angstrom": [[-1.654, 3.142, -11.526], [-0.965, 5.245, -10.973], [-3.157, 5.313, -10.749], [0.184, 0.356, -10.311], [0.129, 3.069, -10.103], [-2.411, 3.334, -9.418], [-1.339, 1.393, -9.079], [-4.192, 3.925, -8.215], [-0.787, 3.956, -8.195], [1.23, 1.829, -6.999], [-2.466, 6.207, -6.978], [-1.259, 1.804, -6.927], [-2.511, 2.647, -6.909], [-1.209, 5.322, -6.905], [-0.04, 2.704, -6.909], [-2.515, 3.592, -5.684], [1.268, 4.422, -5.69], [-2.496, 7.111, -5.683], [-3.773, 4.48, -5.681], [-0.0, 3.556, -5.641], [-1.245, 4.451, -5.634], [-2.512, 2.668, -4.412], [-2.51, 6.234, -4.409], [-1.251, 1.776, -4.415], [1.265, 1.787, -4.406], [-1.254, 5.345, -4.396], [0.005, 2.668, -4.398], [-2.518, 3.561, -3.147], [-1.259, 4.451, -3.147], [-2.518, 7.121, -3.147], [-3.777, 4.451, -3.147], [0.0, 3.561, -3.147], [-1.259, 0.89, -3.147], [-1.259, 5.341, -1.888], [-2.518, 2.67, -1.888], [-3.777, 5.341, -1.888], [-2.518, 6.231, -1.888], [-1.259, 1.78, -1.888], [0.0, 2.67, -1.888], [-2.518, 3.561, -0.629], [-1.259, 4.451, -0.629], [-2.518, 7.121, -0.629], [-3.777, 4.451, -0.629], [0.0, 3.561, -0.629], [1.259, 4.451, -0.629], [-1.259, 5.341, 0.629], [-2.518, 2.67, 0.629], [-3.777, 5.341, 0.629], [-2.518, 6.231, 0.629], [-1.259, 1.78, 0.629], [0.0, 2.67, 0.629], [-2.518, 3.561, 1.888], [-1.259, 4.451, 1.888], [-2.518, 7.121, 1.888], [-3.777, 4.451, 1.888], [0.0, 3.561, 1.888], [1.259, 4.451, 1.888], [-1.259, 5.341, 3.147], [-2.518, 2.67, 3.147], [-3.777, 5.341, 3.147], [-2.518, 6.231, 3.147], [-1.259, 1.78, 3.147], [0.0, 2.67, 3.147], [0.003, 3.559, 4.404], [-1.257, 4.449, 4.407], [1.261, 4.45, 4.402], [-2.516, 3.561, 4.403], [-3.777, 4.447, 4.405], [-5.036, 3.558, 4.412], [-0.001, 2.669, 5.662], [-1.258, 1.778, 5.659], [-1.255, 5.341, 5.669], [-2.516, 2.671, 5.659], [-3.776, 5.342, 5.669], [-2.513, 6.228, 5.677], [0.002, 3.562, 6.913], [-2.523, 3.557, 6.916], [1.263, 4.446, 6.918], [-3.768, 4.455, 6.934], [-1.265, 4.448, 6.934], [-5.027, 3.567, 6.938], [-1.261, 1.783, 8.164], [-2.516, 2.652, 8.167], [0.008, 2.658, 8.175], [-1.264, 5.358, 8.203], [1.268, 1.81, 8.222], [-2.522, 6.232, 8.23], [-2.518, 3.579, 9.359], [-0.007, 3.574, 9.363], [-3.768, 4.386, 9.391], [0.015, 0.092, 9.436], [-1.242, 4.39, 9.441], [-1.274, 0.914, 9.45], [-1.373, 2.697, 10.733], [-4.001, 3.619, 11.202], [-0.679, 4.997, 11.222], [-3.277, 5.802, 11.736], [-0.701, 1.194, 12.179], [0.024, 3.398, 12.757], [-2.254, 3.411, 12.773], [-1.461, 5.554, 13.4], [-3.959, 4.652, 13.667], [-1.454, 1.746, 14.32], [1.822, 3.165, 14.325], [-0.702, 3.951, 14.901], [-3.213, 3.05, 15.296], [0.249, 1.605, 15.883], [-2.512, 5.172, 15.871], [1.063, 3.758, 16.51], [-1.447, 2.874, 16.752], [-3.954, 3.536, 17.423], [-0.697, 4.941, 17.454], [-3.196, 5.748, 18.013]]}, "structure_relaxed_in_r2scan": {"lattice_angstrom": [[2.518, 3.561, 0.0], [-5.035, 3.561, 0.0], [0.884, -1.856, 29.919]], "species": ["Si", "Co", "Si", "Co", "Co", "Co", "Si", "Si", "Si", "C", "C", "C", "C", "C", "C", "C", "C", "C", "C", "C", "C", "C", "C", "C", "C", "C", "C", "C", "C", "C", "C", "C", "C", "C", "C", "C", "C", "C", "C", "C", "C", "C", "C", "C", "C", "C", "C", "C", "C", "C", "C", "C", "C", "C", "C", "C", "C", "C", "C", "C", "C", "C", "C", "C", "C", "C", "C", "C", "C", "C", "C", "C", "C", "C", "C", "C", "C", "C", "C", "C", "C", "C", "C", "C", "C", "C", "C", "C", "C", "C", "C", "C", "C", "Co", "Co", "Si", "Si", "Si", "Co", "Si", "Co", "Co", "Co", "Si", "Si", "Si", "Si", "Co", "Co", "Co", "Co", "Si", "Si"], "cartesian_positions_angstrom": [[-1.646, 3.132, -11.506], [-0.964, 5.226, -10.884], [-3.16, 5.29, -10.778], [0.195, 0.353, -10.294], [0.134, 3.063, -10.069], [-2.423, 3.304, -9.387], [-1.331, 1.383, -9.066], [-4.206, 3.908, -8.2], [-0.796, 3.966, -8.185], [1.22, 1.821, -6.982], [-2.484, 6.203, -6.965], [-1.272, 1.801, -6.936], [-2.522, 2.658, -6.915], [-1.224, 5.324, -6.897], [-0.048, 2.692, -6.904], [-2.529, 3.587, -5.684], [1.251, 4.428, -5.69], [-2.517, 7.11, -5.67], [-3.791, 4.476, -5.669], [-0.013, 3.553, -5.638], [-1.257, 4.453, -5.63], [-2.523, 2.672, -4.413], [-2.522, 6.231, -4.404], [-1.26, 1.785, -4.416], [1.258, 1.785, -4.401], [-1.263, 5.351, -4.394], [0.003, 2.664, -4.394], [-2.518, 3.561, -3.147], [-1.259, 4.451, -3.147], [-2.518, 7.121, -3.147], [-3.777, 4.451, -3.147], [0.0, 3.561, -3.147], [-1.259, 0.89, -3.147], [-1.259, 5.341, -1.888], [-2.518, 2.67, -1.888], [-3.777, 5.341, -1.888], [-2.518, 6.231, -1.888], [-1.259, 1.78, -1.888], [0.0, 2.67, -1.888], [-2.518, 3.561, -0.629], [-1.259, 4.451, -0.629], [-2.518, 7.121, -0.629], [-3.777, 4.451, -0.629], [0.0, 3.561, -0.629], [1.259, 4.451, -0.629], [-1.259, 5.341, 0.629], [-2.518, 2.67, 0.629], [-3.777, 5.341, 0.629], [-2.518, 6.231, 0.629], [-1.259, 1.78, 0.629], [0.0, 2.67, 0.629], [-2.518, 3.561, 1.888], [-1.259, 4.451, 1.888], [-2.518, 7.121, 1.888], [-3.777, 4.451, 1.888], [0.0, 3.561, 1.888], [1.259, 4.451, 1.888], [-1.259, 5.341, 3.147], [-2.518, 2.67, 3.147], [-3.777, 5.341, 3.147], [-2.518, 6.231, 3.147], [-1.259, 1.78, 3.147], [0.0, 2.67, 3.147], [0.002, 3.557, 4.405], [-1.255, 4.452, 4.409], [1.263, 4.446, 4.402], [-2.516, 3.564, 4.4], [-3.778, 4.45, 4.41], [-5.032, 3.557, 4.41], [0.006, 2.668, 5.662], [-1.254, 1.778, 5.655], [-1.258, 5.341, 5.672], [-2.517, 2.672, 5.656], [-3.772, 5.339, 5.675], [-2.514, 6.228, 5.675], [0.013, 3.555, 6.914], [-2.517, 3.559, 6.908], [1.265, 4.446, 6.913], [-3.767, 4.445, 6.939], [-1.256, 4.442, 6.934], [-5.029, 3.566, 6.932], [-1.251, 1.774, 8.157], [-2.498, 2.646, 8.153], [0.017, 2.647, 8.181], [-1.25, 5.369, 8.196], [1.278, 1.799, 8.229], [-2.514, 6.233, 8.238], [-2.481, 3.572, 9.32], [0.006, 3.575, 9.352], [-3.746, 4.371, 9.417], [0.017, 0.081, 9.443], [-1.226, 4.375, 9.416], [-1.271, 0.92, 9.432], [-1.39, 2.743, 10.733], [-4.106, 3.57, 11.249], [-0.692, 5.01, 11.266], [-3.364, 5.761, 11.726], [-0.754, 1.199, 12.205], [-0.016, 3.404, 12.766], [-2.308, 3.431, 12.786], [-1.495, 5.563, 13.442], [-4.006, 4.665, 13.712], [-1.497, 1.765, 14.341], [1.794, 3.173, 14.34], [-0.738, 3.957, 14.923], [-3.247, 3.065, 15.323], [0.211, 1.616, 15.9], [-2.542, 5.181, 15.91], [1.026, 3.762, 16.537], [-1.476, 2.885, 16.802], [-3.981, 3.547, 17.466], [-0.717, 4.947, 17.474], [-3.227, 5.754, 18.031]]}}], "notes_on_the_results": {"notes": ["the search could add or remove atoms at the chemical potentials given, as if from a reservoir, and the interface energy includes what that gained; had the two crystals been their only source, with pure elements left over, the same cells would give 4.66 J/m², or less if those elements reacted in turn"]}, "run_times": ["structure search with the learned potential PET-MAD (113 atoms): 786 s on 16 vCPUs (AMD EPYC).", "r²SCAN relaxation in our DFT code (113 atoms): 74 s on 16 vCPUs (AMD EPYC).", "r²SCAN single point in our DFT code (113 atoms): 207 s on 16 vCPUs (AMD EPYC)."]}